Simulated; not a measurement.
{"reaction": "Ta(OEt)5 → TaH(OEt)4 + MeCHO", "what": "β-Hydride elimination from OEt in pentaethoxotantalum, in the gas", "ligands": {"OEt": "ethoxo"}, "about": "Each species is calculated as one uncharged molecule in vacuum, in its lowest form found, whatever its form in a real solid, liquid or vapour. Molecules are chosen to fill series, and some have never been made.", "series": ["β-Hydride elimination from OEt in M(OEt)5, in the gas", "β-Hydride elimination from X in TaX5, in the gas", "β-Hydride elimination from OEt in Ta(OEt)Z4, in the gas"], "method": {"program": "The DFT code, in Gaussian basis sets, with all electrons and scalar relativity (X2C).", "structures": "Shapes, conformers and spins were searched with the learned potential OrbMol-v2. The lowest few of each spin were then relaxed in PBE0-D3(BJ), which also gave the harmonic vibrations. That used x2c-TZVPPall on C and H, and the energies' basis on other atoms.", "energies": "Single points on those structures, each with a search for lower electronic states, in x2c-TZVPPall (quadruple zeta from K on) with added diffuse functions, and with no counterpoise correction. Open shells are unrestricted, and so is a singlet where that lowers it. Each species has the spin that is lowest in ωB97M-V, which is the main method. ωB97M(2) is a double hybrid.", "CCSD(T)": "On restricted Hartree–Fock orbitals, in x2c-TZVPPall, plus MP2's change on going to x2c-QZVPPall with added diffuse functions. Hf to Hg instead have cc-pwCVTZ-PP and cc-pwCVQZ-PP, with core potentials. The valence is correlated, with any shells just under it, and the rest is frozen. It isn't extrapolated to a complete basis.", "thermal_terms": "An ideal gas at 1 bar, of rigid rotors with PBE0-D3(BJ)'s unscaled harmonic vibrations. The entropy of modes under about 100 cm⁻¹ is damped by Grimme's formula. Only one conformer counts, so entropies and free energies of floppy molecules are rough. All the methods share these terms, and the spin–orbit shift.", "charges_and_bond_orders": "Intrinsic charges and spin populations come from the DFT code's own form of intrinsic atomic orbitals, and bond orders are Wiberg–Mayer indices in similar orbitals.", "spin_orbit_coupling": "Its shift is that of self-consistent two-component PBE0, in a triple-zeta basis with spin–orbit core potentials on heavy atoms. A light degenerate radical has its first-order lowering instead, and a free F, Cl or Br atom has its hydride's shift plus that lowering (an atom's from the DFT code's built-in PBE atom)."}, "check_against_measurements": "This kind of step is unchecked, as the check had no such case. On 16 measured enthalpies of reductive elimination (of H2, CH4, SiH4 or a halogen, mostly from groups 13 and 14), ωB97M-V is off by a mean of 11 kJ/mol (3.7%), and passes the marks that were set beforehand.", "check_of_the_search": "Of 139 random reactions that were searched again, with 2.5 times the effort and other random starts, 0 of 263 species and 2 of 32 saddles came out over 4 kJ/mol lower. The largest fall in a barrier was 41 kJ/mol (13%). The reaction enthalpies moved by a mean of 0.1 kJ/mol (0.04%). That leaves out 1 whose repeat hadn't ended.", "products_less_reactants": {"enthalpy_at_298_K_kJ_per_mol": {"ωB97M-V": 193.5, "PBE0-D3(BJ)": 195.7, "r²SCAN-D4": 198.4, "ωB97M(2)": 195.9, "CCSD(T)": 202.3}, "agreement": "The 5 values agree on its sign. They span 9 kJ/mol, or 5% of ωB97M-V's.", "its_parts_kJ_per_mol": {"ωB97M-V electronic energy": 212.0, "spin–orbit shift": -0.4, "PBE0-D3(BJ) zero-point energy": -19.3, "heating to 298 K": 1.2}, "PBE0-D3(BJ)_entropy_at_298_K_J_per_mol_K": 182, "ωB97M-V_Gibbs_energy_at_1_bar_kJ_per_mol": {"298 K": 139, "500 K": 101, "700 K": 62}, "D3(BJ)_dispersion's_part_of_PBE0's_value_kJ_per_mol": 16.1}, "barrier": {"path": "One step, in the reactant's spin, in which a hydrogen moves from the ligand's β carbon to the centre, through a four-membered ring. No other mechanism was searched, and one may be faster.", "no_result": "The learned potential OrbMol-v2 found a saddle point, but neither PBE0-D3(BJ) nor ωB97M-V gave one from it that joins these reactants and products. That doesn't show that there is none."}, "species": [{"species": "Ta(OEt)5", "name": "pentaethoxotantalum", "formula": "C10H25O5Ta", "spin": "singlet", "starts_relaxed": {"by the learned potential": 56, "by DFT, until clearly higher": 2}, "in_PBE0-D3(BJ)": {"bonds_to_the_centre": [{"ligand": "OEt", "count": 4, "distances_Å": {"Ta–O": 1.912}, "bond_order": 0.9, "relaxed_force_constant_N_per_m": 333, "ligand's_intrinsic_charge_e": -0.38}, {"ligand": "OEt", "count": 1, "distances_Å": {"Ta–O": 1.892}, "bond_order": 0.94, "relaxed_force_constant_N_per_m": 379, "ligand's_intrinsic_charge_e": -0.35}], "angles_degrees": {"O–Ta–O": [86, 87, 90, 91, 92, 95, 119, 122, 173]}, "centre's_charge_e": {"intrinsic": 1.83, "Bader": 3.01}, "dipole_moment_D": 1.16, "highest_filled_level_eV": -7.57, "orbital_gap_eV": 7.32, "zero_point_energy_kJ_per_mol": 924.0, "entropy_at_298_K_J_per_mol_K": 685, "strongest_harmonic_infrared_bands_[cm⁻¹,km/mol]": [[570, 363], [1106, 243], [1143, 671], [1175, 997], [3126, 249]], "atoms_Å": "Ta 0.000 0.000 0.000; C -3.461 -1.423 0.446; C -2.456 -1.678 -0.654; O -1.619 -0.565 -0.845; H -4.126 -2.281 0.567; H -2.953 -1.248 1.397; H -4.068 -0.545 0.217; H -1.851 -2.560 -0.418; H -2.972 -1.873 -1.600; C 1.082 -3.160 2.527; C -0.114 -2.308 2.164; O 0.096 -1.640 0.961; H 1.972 -2.538 2.639; H 1.277 -3.900 1.750; H 0.904 -3.684 3.469; H -0.306 -1.566 2.950; H -1.010 -2.937 2.079; C -1.713 2.417 2.397; C -0.246 2.201 2.104; O -0.003 0.878 1.699; H -2.312 2.247 1.500; H -2.056 1.730 3.172; H -1.891 3.440 2.739; H 0.352 2.391 3.002; H 0.091 2.895 1.326; C 1.859 -0.206 -3.310; C 2.291 0.387 -1.990; O 1.639 -0.241 -0.913; H 2.072 -1.276 -3.341; H 0.786 -0.065 -3.459; H 2.386 0.276 -4.136; H 3.368 0.259 -1.846; H 2.071 1.461 -1.967; C -0.738 3.084 -2.757; C -1.263 2.503 -1.462; O -0.311 1.687 -0.857; H -1.489 3.729 -3.219; H 0.160 3.677 -2.576; H -0.489 2.288 -3.460; H -2.167 1.909 -1.651; H -1.538 3.313 -0.775"}}, {"species": "TaH(OEt)4", "name": "tetraethoxohydridotantalum", "formula": "C8H21O4Ta", "spin": "singlet", "starts_relaxed": {"by the learned potential": 56, "by DFT, until clearly higher": 2}, "in_PBE0-D3(BJ)": {"bonds_to_the_centre": [{"ligand": "H", "count": 1, "distances_Å": {"Ta–H": 1.783}, "bond_order": 0.79, "relaxed_force_constant_N_per_m": 180, "ligand's_intrinsic_charge_e": -0.3}, {"ligand": "OEt", "count": 4, "distances_Å": {"Ta–O": 1.89}, "bond_order": 0.98, "relaxed_force_constant_N_per_m": 393, "ligand's_intrinsic_charge_e": -0.32}], "angles_degrees": {"H–Ta–O": [81, 119], "O–Ta–O": [94, 95, 121, 161]}, "centre's_charge_e": {"intrinsic": 1.64, "Bader": 2.82}, "dipole_moment_D": 0.85, "highest_filled_level_eV": -7.2, "orbital_gap_eV": 7.01, "zero_point_energy_kJ_per_mol": 758.9, "entropy_at_298_K_J_per_mol_K": 605, "strongest_harmonic_infrared_bands_[cm⁻¹,km/mol]": [[1141, 354], [1158, 249], [1174, 386], [1181, 542], [1790, 304]], "atoms_Å": "Ta 0.000 0.000 0.000; H -0.912 1.454 0.483; C 2.608 3.125 -0.061; C 1.420 2.685 -0.887; O 1.145 1.330 -0.700; H 2.409 2.981 1.003; H 3.497 2.550 -0.327; H 2.819 4.183 -0.230; H 1.618 2.853 -1.952; H 0.533 3.269 -0.619; C 3.292 -1.661 0.212; C 2.700 -0.719 1.236; O 1.294 -0.716 1.181; H 2.917 -2.676 0.360; H 4.381 -1.680 0.295; H 3.034 -1.341 -0.800; H 2.988 -1.024 2.246; H 3.072 0.298 1.073; C -3.832 -1.169 0.707; C -2.672 -0.688 1.549; O -1.462 -0.824 0.869; H -3.910 -0.582 -0.210; H -3.704 -2.218 0.436; H -4.770 -1.069 1.258; H -2.614 -1.266 2.478; H -2.811 0.364 1.822; C -0.239 -3.199 -1.826; C -1.029 -1.944 -2.121; O -0.349 -0.793 -1.682; H -0.104 -3.325 -0.750; H -0.764 -4.078 -2.208; H 0.745 -3.154 -2.296; H -1.191 -1.839 -3.198; H -2.010 -1.993 -1.636"}}, {"species": "MeCHO", "name": "acetaldehyde", "formula": "C2H4O", "smiles": "CC=O", "spin": "singlet"}], "run_times": ["search over shapes, conformers and spins, with the learned potential OrbMol-v2, 3 runs (7 to 41 atoms): 18 to 903 s each on 4 vCPUs (AMD EPYC).", "PBE0-D3(BJ) relaxations and vibrations, in the DFT code, 2 runs (34 to 41 atoms): 561 to 757 s each on 16 vCPUs (AMD EPYC).", "single points in four functionals, with PBE0's charges and bond orders, in the DFT code, 2 runs (34 to 41 atoms): 173 to 231 s each on 16 vCPUs (AMD EPYC).", "PBE0-D3(BJ) relaxations and vibrations, in the DFT code (7 atoms): 23 s on 4 vCPUs (AMD EPYC).", "single points in four functionals, with PBE0's charges and bond orders, in the DFT code (7 atoms): 18 s on 4 vCPUs (AMD EPYC).", "PBE0 single points without and with spin–orbit coupling, in the DFT code, 2 runs (34 to 41 atoms): 17 to 20 s each on 16 vCPUs (AMD EPYC).", "CCSD(T) in a triple-zeta basis, and MP2 in a quadruple-zeta one, in the DFT code, 2 runs (34 to 41 atoms): 75 to 208 s each on one H200.", "PBE0 single points without and with spin–orbit coupling, in the DFT code (7 atoms): 4 s on 4 vCPUs (AMD EPYC).", "CCSD(T) in a triple-zeta basis, and MP2 in a quadruple-zeta one, in the DFT code (7 atoms): 10 s on 4 vCPUs (AMD EPYC).", "search for the saddle point, with the learned potential OrbMol-v2 (41 atoms): 6,040 s on 4 vCPUs (AMD EPYC).", "PBE0-D3(BJ) saddle search and vibrations, in the DFT code (41 atoms): 1,370 s on 16 vCPUs (AMD EPYC).", "ωB97M-V saddle search, relaxations and vibrations, in the DFT code (41 atoms): 601 s on 32 vCPUs (AMD EPYC)."]}